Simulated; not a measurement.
{"fragment": "HfCp", "formula": "HfC5H5", "abbreviations": {"Cp": "cyclopentadienyl, C5H5"}, "face": "HfSi(210)", "about": "Part of a network of reactions for the thermal atomic layer deposition of HfSi on itself. The slab was cut from the crystal at rev-vdW-DF2's lattice (a = 6.878, b = 3.778, c = 5.234 Å), and is 6.0 Å thick, with its lowest 42% of atoms held and Si outermost. In rev-vdW-DF2 it had the lowest surface energy of 39 endings of 9 low-index faces that aren't polar, each in its smallest cell, at chemical potentials midway between those of the film's equilibria with its two neighbouring solids. In rev-vdW-DF2's tests of this slab with Cl, CO and an adatom, a finer k-mesh than the energies' moved an energy of adsorption by up to 0.004 eV (0.2%), a wider cell (where the site was the same) by 0.009 eV (0.5%), and more held layers by 0.07 eV (4.1%), where the percentages are of those energies' mean size.", "method": "Plane-wave PAW DFT. rev-vdW-DF2 made the structures and vibrations, from starts that learned potentials proposed, and r²SCAN+rVV10, optB88-vdW and RPBE are single points on those structures. optB88-vdW is close kin to rev-vdW-DF2, so their agreement shows little, and RPBE has no dispersion, so it binds large fragments too weakly. A star marks what is adsorbed. Each fragment is alone in its cell on a clean face, where a film that grows is crowded and rough. Energies are electronic, with no zero-point energy unless they say so. The slab is Hf24Si24, with its lowest 20 atoms held, in a cell of 1.07 nm² by 22.5 Å, with a dipole correction. Its k-mesh is 2×2 shifted for structures and 3×3 for energies, which are extrapolated from a Gaussian smearing of 0.2 eV. Each energy had a search for lower electronic states. rev-vdW-DF2's also tested for a magnet, and the other methods have spin only where it found one. Free molecules and solids were relaxed in rev-vdW-DF2 too, in cells and meshes of their own, and each method has one cutoff for them and the slab. Atoms count as bonded within 1.22 times the sum of their covalent radii plus 0.1 Å, and hollows of different stacking aren't told apart. Wavenumbers are with the slab held still, so by the reduced mass the stretch of a bond to one of its atoms is too low, by up to about half where that atom is much the lighter.", "search": "The learned potential PET-MAD relaxed 112 starts, which were made by docking it at random sites. It then tried 96 changes to the lowest. Another learned potential relaxed 144 more starts. DFT relaxed 5 of the proposed structures.", "known_errors": ["Against 9 binding energies of H, O and small molecules on Ru, Rh and Ir, derived from measurements, the mean absolute error was 0.33 eV (29% of the mean size) in rev-vdW-DF2, 0.49 (43%) in r²SCAN+rVV10, 0.33 (29%) in optB88-vdW and 0.29 (25%) in RPBE. In rev-vdW-DF2, all of them were too strong. RPBE's error is mostly that of NH₃ and two alkanes, which it binds too weakly or not at all. In rev-vdW-DF2, 7 differences between them of over 0.2 eV (0.61 on average) were 25% off, and 100% had the right sign. So rev-vdW-DF2 missed our pass mark (0.2 eV and 25%, with differences under 50% off and 85% right in sign). Trends between faces are barely tested. No measured case had a halogen, a precursor or a large ligand, or was on Mo or a compound.", "In all 26 whole reactions that were checked against tabulated enthalpies (of metal halides, carbonyls and RuO₄), all four methods put the way from the gaseous precursor to the film too far uphill, by a mean 1.6 to 1.9 eV a molecule (47% to 57% of the mean size). Their spread doesn't show this error, and how it's shared among the steps is unknown.", "A random 75 early fragments were searched again, about three times as hard and from another seed. In rev-vdW-DF2 that found a state over 0.1 eV lower (3% of a mean formation energy) in 6 of them, by at most 0.8 eV. The larger ones among them had had about 50 to 65 starts on PET-MAD, where later ones have 112."], "formation_energy_eV": {"reaction": "Hf(solid) + 5 CH4(g) → Hf(Cp)* + 7.5 H2(g)", "rev-vdW-DF2": 4.38, "r²SCAN+rVV10": 5.02, "optB88-vdW": 4.39, "RPBE": 5.71, "range": "1.33 eV, 27% of their mean size (0.64 eV without RPBE)", "signs": "agree"}, "in_rev-vdW-DF2": {"bonded": "Hf to 4 Hf and 2 Si; C to 1 Hf", "bonds_to_the_slab_Å": {"Hf1–Si(s)": [2.54, 2.81], "Hf1–Hf(s)": [3.14, 3.15, 3.24, 3.78], "C6–Hf(s)": [2.86]}, "own_bonds_Å": {"Hf1–C2": 2.5, "Hf1–C4": 2.48, "C2–C4": 1.41, "Hf1–C6": 2.45, "C4–C6": 1.43, "Hf1–C8": 2.51, "C6–C8": 1.43, "Hf1–C10": 2.51, "C2–C10": 1.43, "C8–C10": 1.41}, "bader_charge_e": 0.52, "bader_charges_e": {"Hf1": 1.14, "C2": -0.17, "C4": -0.15, "C6": -0.26, "C8": -0.14, "C10": -0.15}, "work_function_eV": {"clean": 4.4, "with_it": 3.75}, "d_band_centre_of_the_bonded_atoms_when_clean_eV": 1.42, "largest_move_of_a_slab_atom_Å": 0.4, "wavenumbers_cm-1": "53 60 70 89 97 127 268 274 283 583 592 771 775 810 824 832 868 906 952 992 1035 1049 1102 1224 1329 1350 1401 1412 2912 3124 3131 3139 3146", "structure_Å": "Hf1 0.00 0.00 1.41; C2 0.22 0.55 3.83; H3 1.02 0.09 4.41; C4 0.30 1.77 3.12; H5 1.17 2.41 3.04; C6 -0.96 1.99 2.47; H7 -1.28 2.94 2.02; C8 -1.83 0.92 2.85; H9 -2.87 0.81 2.54; C10 -1.10 0.02 3.66; H11 -1.48 -0.91 4.09; Si(s) -0.37 -0.07 -1.11; Hf(s) -3.03 -0.03 -0.85; Hf(s) 2.04 1.13 -0.84; Hf(s) 1.45 -2.09 -0.44; Hf(s) -0.89 2.45 -0.35; Si(s) -1.26 -2.15 0.10"}, "run_times": ["a search for a fragment's poses with the learned potential PET-MAD (59 atoms): 413 s on 16 vCPUs (Intel Xeon).", "relaxations with a learned potential, and not DFT (59 atoms): 14 s on one shared H100.", "rev-vdW-DF2 relaxation of a slab, 6 runs (48 to 59 atoms): 69 to 625 s each on 16 vCPUs (AMD EPYC, Intel Xeon).", "rev-vdW-DF2 single point on a slab, with a search for lower electronic states, 3 runs (48 to 59 atoms): 25 to 400 s each on 16 vCPUs (Intel Xeon).", "r²SCAN+rVV10 single point on a slab, with a search for lower electronic states, 2 runs (48 to 59 atoms): 90 to 228 s each on 16 vCPUs (AMD EPYC, Intel Xeon).", "optB88-vdW single point on a slab, with a search for lower electronic states, 2 runs (48 to 59 atoms): 50 to 57 s each on 16 vCPUs (AMD EPYC, Intel Xeon).", "RPBE single point on a slab, with a search for lower electronic states, 2 runs (48 to 59 atoms): 24 to 43 s each on 16 vCPUs (AMD EPYC).", "rev-vdW-DF2 force constants of an adsorbate by finite differences in the DFT code, 2 runs (59 atoms): 545 to 749 s each on 16 vCPUs (Intel Xeon)."]}